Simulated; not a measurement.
{"formula": "CsRbNpCl6", "space_group": "P-31c", "property": "Mössbauer parameters", "of": {"nucleus": "237Np"}, "method": {"name": "r²SCAN", "program": "dft", "known_error": "In our tests its isomer shifts missed 6 measured ones by 6 mm/s on average, of a range of 92."}, "notes": ["The parameters are for atoms at rest. They are calculated with harder PAW data than usual. Velocities are for the γ ray of 59.54 keV. They are calculated without the U, on the structure and in the magnetic order that r²SCAN+U gave. The coupling is eQVzz, for the ground level's tabulated quadrupole moment Q of +3886 mb (Stone, IAEA, INDC(NDS)-0833, 2021).", "The isomer shift is against NpAl₂, from the density at the nucleus by a straight line that is fitted to the measured shifts of 6 sites. So few sites, of which only one is in a metal, make the known error itself unsure. The one of Np(VI) was missed by 16 mm/s when it was left out of the fit. We haven't compared this nucleus's calculated couplings with measured ones.", "Spin–orbit coupling is left out, which can move the gradients at and beside Np. In our tests it moved some heavy elements' by next to nothing, and Bi's in Bi₂Se₃ by over half.", "The gradients are those of the magnetic state, whose order, uneven filling of the orbitals or slight distortion can give a site a gradient or an asymmetry that the structure's symmetry forbids.", "The remaining notes are on the crystal's structure and ground state.", "The ground state's moments on neptunium are the spins alone, without the orbital moments that spin–orbit coupling brings. The real moments on neptunium, and their order, may be quite different, or they may vanish.", "With spin–orbit coupling a gap in r²SCAN+U is usually too narrow, so it needn't be nearer the real one than the gap without.", "r²SCAN+U can choose the wrong magnetic order, or give one to a crystal that really has none."], "caution": "The crystal's structure or ground state is in some doubt; see the notes after the results.", "structure": {"cell": {"a": 8.305, "c": 11.325}, "sites": [["Cs", "2c", "1/3", "2/3", 0.25], ["Rb", "2b", 0, 0, 0], ["Np", "2d", "2/3", "1/3", 0.25], ["Cl", "12i", 0.0794, 0.4015, 0.6187]], "relaxed_in": "r²SCAN+U (U = 1 eV on Np)", "starting_structure": "a calculated one from the Alexandria database"}, "values": {"sites": {"Np": {"isomer_shift_mm_per_s": -5, "quadrupole_coupling_mm_per_s": null}}}, "ground_state": {"method": "r²SCAN+U", "program": "dft", "energy_above_hull_meV_per_atom": 41, "magnetic_order": "ferromagnetic", "kind_of_order_is_decided_in_this_method": false}, "notes_on_the_results": {"notes": ["At Np the calculation gives a quadrupole coupling eQVzz of +7.90 mm/s, from Vzz = +4.04 along c and η = 0, with Vzz in 10²¹ V/m².", "No quadrupole coupling is given as a value, since the f shell may be partly filled, and this calculation can't be relied on for which of its orbitals are filled.", "No hyperfine field is given, since at Np it usually comes mostly from the 5f electrons' orbital moment, which needs spin–orbit coupling.", "The remaining notes are on the crystal's structure and ground state.", "The magnetic order is undecided, since the lowest states are too close to rank with confidence. The spins lie 7.4 Å or more apart and hardly couple, so they would be paramagnetic at all but the lowest temperatures.", "The gap depends on the order: in r²SCAN+U and on the same k-points, another state, with opposed spins and no net moment, has a gap that is 0.09 eV wider.", "The electrons with a U may settle in several states, and this is the lowest that a search found in this cell."]}, "run_times": {"this_property": ["r²SCAN single point (18 atoms, 18 k-points, spin-polarised): 92 s on 4 vCPUs (Intel Xeon).", "r²SCAN single point (18 atoms, 81 k-points, spin-polarised): 48 s on 16 vCPUs (Intel Xeon).", "r²SCAN single point with electric field gradients (18 atoms, 81 k-points, spin-polarised, 800 eV cutoff): 2.5 min on 16 vCPUs (Intel Xeon).", "Together these used 59 vCPU-minutes."]}}